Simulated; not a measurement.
{"formula": "Sc4O", "space_group": "Cmce", "property": "core-level shift in X-ray photoemission", "of": {"line": "Sc 2p", "reference": "scandium, in space group 194"}, "method": {"name": "r²SCAN without spin–orbit coupling, with a core electron lifted to the Fermi level on one atom in a supercell of 60 atoms, and the valence electrons relaxed (ΔSCF). Our own script subtracts the reference crystal's result", "program": "VASP 6.6.1", "known_error": "Our only tests on magnets were ten lines of Fe, Co, Ni, NiO, Co₃Sn₂S₂, CuBi₂O₄ and VN (to which r²SCAN gives moments), of which divalent Cu's lay 1.5 eV below the measured one, and the others from 0.7 below to 0.4 above, while in ionic oxides without moments most lines were about 1 eV too high."}, "notes": ["The sites of Sc are numbered as the structure lists them, and a value without a site is the mean over its atoms.", "A positive shift is a higher binding energy than the reference's. The initial-state part is from the level's depth in the ground state, and the screening part is positive where the hole is screened less well than in the reference. Satellites, vibrations and surfaces are left out.", "The level's depth is from the crystal's own cell, and the screening part from two runs of the supercell with the same settings, with the hole and without. There the hole's atom is a species of its own, and the others may have softer PAW files.", "The reference was calculated at its measured structure.", "The remaining notes are on the crystal's structure and ground state.", "r²SCAN can give a metal moments that are too large, or that the real one lacks, and can choose the wrong order."], "caution": "The crystal's structure or ground state is in some doubt; see the notes after the results.", "values": {"binding_energy_from_the_fermi_level_eV": 398.27, "binding_energy_shift_eV": -0.03, "initial_state_part_eV": 0.13, "screening_part_eV": -0.16, "binding_energy_from_the_fermi_level_by_site_eV": {"Sc1": 398.3, "Sc2": 398.25}, "binding_energy_shift_by_site_eV": {"Sc1": 0.0, "Sc2": -0.05}, "initial_state_part_by_site_eV": {"Sc1": 0.16, "Sc2": 0.1}, "screening_part_by_site_eV": {"Sc1": -0.16, "Sc2": -0.15}, "counted_from": "the Fermi level", "reference_counted_from": "the Fermi level"}, "structure": {"cell": {"a": 6.4, "b": 11.4, "c": 5.305}, "sites": [["Sc", "8e", 0.25, 0.0706, 0.25], ["Sc", "8f", 0, 0.1681, 0.7818], ["O", "4a", 0, 0, 0]], "relaxed_in": "r²SCAN", "starting_structure": "a calculated one from the Alexandria database"}, "ground_state": {"method": "r²SCAN", "program": "our DFT code", "energy_above_hull_meV_per_atom": 20, "magnetic_order": "ferromagnetic", "kind_of_order_is_decided_in_this_method": false}, "notes_on_the_results": {"notes": ["The spins were started in the crystal's ferromagnetic order. The reference, scandium, is calculated with no moments allowed, so any shift includes what the moments themselves do. The hole changes its atom's valence moment from 0.2 to 0.9 μB at Sc1 and from 0.2 to 0.9 μB at Sc2. A real line then has satellites, and this is the energy of its best screened part.", "The remaining notes are on the crystal's structure and ground state.", "The magnetic order is undecided, since the lowest states are too close to rank with confidence."]}, "run_times": {"this_property": ["VASP, r²SCAN ground state with its core levels, 2 runs: 26 s (2 atoms, 5,200 k-points) and 6.0 min (10 atoms, 504 k-points, spin-polarised) on 16 vCPUs.", "VASP, r²SCAN ΔSCF core-level binding energy from a ground state and a core-hole run, 3 runs: from 11 min (36 atoms, 48 k-points) to 3.6 h (60 atoms, 3×3×3 k-mesh, spin-polarised) on 16 vCPUs, summing to 5.1 h.", "Together these used 84 vCPU-hours.", "Its runs, timed or not, include those on its reference."]}}